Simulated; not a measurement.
{"step": "cyclo[C(CH2CH3)CH2CH2CH2CH2]* → cyclo[C(CH2CH3)CH2CH2CH2CH]* + H*", "face": "NiSi(010)", "about": "Part of a network of reactions for the thermal atomic layer deposition of NiSi on itself. The slab was cut from the crystal at rev-vdW-DF2's lattice (a = 5.156, b = 3.364, c = 5.600 Å), and is 6.7 Å thick, with its lowest 40% of atoms held and Ni and Si outermost. In rev-vdW-DF2 its surface energy is 16% above that of the lowest face that was tried, (111), at chemical potentials midway between those of the film's equilibria with its two neighbouring solids. In rev-vdW-DF2's tests of this slab with Cl, CO and an adatom, a finer k-mesh than the energies' moved an energy of adsorption by up to 0.01 eV (0.9%), a wider cell (where the site was the same) by 0.05 eV (3.9%), and more held layers by 0.03 eV (2.3%), where the percentages are of those energies' mean size. Large adsorbates in the wide cell also shift the top atoms sideways, by up to 0.5 Å, which those tests don't cover. ", "method": "Plane-wave PAW DFT in our DFT code. rev-vdW-DF2 made the structures and vibrations, from starts that learned potentials proposed, and r²SCAN+rVV10, optB88-vdW and RPBE are single points on those structures. optB88-vdW is close kin to rev-vdW-DF2, so their agreement shows little, and RPBE has no dispersion, so it binds large fragments too weakly. A star marks what is adsorbed. Each fragment is alone in its cell on a clean face, where a film that grows is crowded and rough. Energies are electronic, with no zero-point energy unless they say so. The slab is Ni40Si40, with its lowest 32 atoms held, in a cell of 1.16 nm² by 25 Å, with a dipole correction. Its k-mesh is 2×2 shifted for structures and 3×3 shifted for energies, which are extrapolated from a Gaussian smearing of 0.2 eV. Each energy had a search for lower electronic states. rev-vdW-DF2's also tested for a magnet, and the other methods have spin only where it found one. Wavenumbers are with the slab held still, so by the reduced mass the stretch of a bond to one of its atoms is too low, by up to about half where that atom is much the lighter. Reactants and products are each at their lowest found, and apart, from runs that aren't among those timed here. Atoms count as bonded within 1.22 times the sum of their covalent radii plus 0.1 Å, and hollows of different stacking aren't told apart.", "search": "The learned potential PET-MAD began 18 scans and 40 guesses with the bonds half made, and refined the lowest, which it also tried at 24 other places. Another learned potential climbed from 32 copies of the lowest tops. DFT tried 3 of the lowest paths, and a lower one may exist. Moves between sites and conformers are taken to be faster than the step. One calculator jumped between all these structures, which is the likely cause of any warning on its trajectory's energy.", "known_errors": ["Against 15 barriers of small molecules on Ru, Rh, Ir and NiAl, derived from measurements (three are those of functionals that match molecular beams, one of them RPBE), the mean absolute error was 0.41 eV (46% of the mean size) in rev-vdW-DF2, 0.50 (55%) in r²SCAN+rVV10, 0.35 (39%) in optB88-vdW and 0.16 (18%) in RPBE. On average rev-vdW-DF2 put the 7 from the gas 0.56 eV (77%) too low, the 5 splittings on the surface 0.29 eV (31%) too low and the 3 recombinations 0.28 eV (22%) too high. In rev-vdW-DF2, 29 differences between them of over 0.2 eV (0.87 on average) were 58% off, and 86% had the right sign. So rev-vdW-DF2 missed our pass mark (0.2 eV and 25%, with differences under 50% off and 85% right in sign). RPBE met it. Trends between faces are barely tested. No measured case had a halogen, a precursor or a large ligand, or was on Mo or a silicide.", "A random 162 steps were searched again on PET-MAD alone, about three times as hard and from another seed. In rev-vdW-DF2 its top was over 0.1 eV lower (about 14% of a typical barrier) in 24, and that much higher in 11. Only 10 of the lower ones were converged saddles that lead to the products, and those were at most 0.5 eV lower.", "As a test of the program alone, VASP made r²SCAN+rVV10 single points on the same structures for 1099 steps of smaller fragments without spin. Its barriers differed from our DFT code's by a mean 0.004 eV (0.6% of their mean size), and by at most 0.03."], "outcome": "The top is a saddle that was converged on DFT's forces, with a negative curvature along its mode. DFT relaxations from its two sides gave the structures before and after it. Those could stop at 0.05 eV/Å, so either may be a shelf and no true minimum.", "top_above_the_reactants_eV": {"rev-vdW-DF2": 1.07, "r²SCAN+rVV10": 1.11, "optB88-vdW": 1.15, "RPBE": 1.18, "range": "0.11 eV, 10% of their mean size (0.08 eV without RPBE)"}, "reaction_energy_eV": {"rev-vdW-DF2": -0.6, "r²SCAN+rVV10": -0.81, "optB88-vdW": -0.57, "RPBE": -0.4, "range": "0.41 eV, 69% of their mean size (0.24 eV without RPBE)", "signs": "agree"}, "rates": {"about": "By transition-state theory, at kT/h over the highest in free energy of the top and the two sides, with no tunnelling, diffusion or count of equivalent paths. Where two fragments meet, a constant is per site, and is to be multiplied by both coverages. The adsorbate's atoms vibrate harmonically on a rigid slab, with imaginary modes and those under 50 cm⁻¹ raised to that, which understates the entropy of what is loosely bound.", "°C": [200, 300, 400], "forward": {"rev-vdW-DF2_zero_point_change_to_the_top_eV": -0.14, "rev-vdW-DF2_prefactor_over_the_top_at_300_°C_per_s": "3.9e+12", "log10_rate_constant_per_s": {"rev-vdW-DF2": [2.6, 4.4, 5.7], "r²SCAN+rVV10": [2.2, 4.1, 5.4], "optB88-vdW": [1.7, 3.7, 5.0], "RPBE": [1.4, 3.4, 4.9], "range": [1.2, 1.0, 0.8], "range_without_RPBE": [0.9, 0.7, 0.7]}}, "backward": {"rev-vdW-DF2_zero_point_change_to_the_top_eV": -0.03, "rev-vdW-DF2_prefactor_over_the_top_at_300_°C_per_s": "1.7e+13", "log10_rate_constant_per_s": {"rev-vdW-DF2": [-4.3, -1.2, 1.0], "r²SCAN+rVV10": [-6.9, -3.4, -0.9], "optB88-vdW": [-4.9, -1.6, 0.6], "RPBE": [-3.3, -0.4, 1.7], "range": [3.6, 3.0, 2.6], "range_without_RPBE": [2.6, 2.2, 1.9]}}}, "in_rev-vdW-DF2": {"apart": {"cyclo[C(CH2CH3)CH2CH2CH2CH2]*": "C to 1 Si", "cyclo[C(CH2CH3)CH2CH2CH2CH]*": "C to 1 Si (×2)", "H*": "H to 1 Si"}, "along_the_path": {"before": {"eV_against_the_top_on_the_structures_mesh": -1.0, "parting_C9–H11_Å": 1.12, "bonded": "C to 1 Si"}, "top": {"eV_against_the_top_on_the_structures_mesh": 0.0, "parting_C9–H11_Å": 1.67, "bonded": "C to 1 Si; C to 1 Ni; H to 1 Ni"}, "after": {"eV_against_the_top_on_the_structures_mesh": -0.27, "parting_C9–H11_Å": 2.35, "bonded": "C to 1 Si; C to 1 Ni and 1 Si; H to 2 Ni"}}, "at_the_top": {"bonds_to_the_slab_Å": {"C8–Si(s)": [1.92], "C9–Ni(s)": [2.18], "H11–Ni(s)": [1.52]}, "own_bonds_Å": {"C1–C5": 1.53, "C5–C8": 1.53, "C8–C9": 1.58, "C9–C12": 1.53, "C12–C15": 1.53, "C8–C18": 1.56, "C15–C18": 1.53}, "bader_charge_e": -0.75, "bader_charges_e": {"C1": 0.02, "C5": 0.04, "C8": -0.6, "C9": -0.16, "C12": 0.04, "C15": 0.03, "C18": 0.03}, "work_function_eV": {"clean": 5.01, "with_it": 4.4}, "d_band_centre_of_the_bonded_atoms_when_clean_eV": -1.77, "largest_move_of_a_slab_atom_Å": 0.26, "wavenumbers_cm-1": "893i 57 69 77 114 139 173 216 238 252 307 344 420 534 560 627 652 739 780 828 850 892 896 914 975 1003 1027 1037 1066 1086 1119 1133 1167 1202 1217 1260 1268 1284 1286 1297 1359 1405 1417 1418 1431 1448 1451 1806 2860 2862 2893 2911 2918 2934 2946 2951 2982 2987 2996 3001", "structure_Å": "C1 0.00 0.00 3.94; H2 1.06 -0.04 4.24; H3 -0.59 -0.53 4.70; H4 -0.31 1.06 3.94; C5 -0.16 -0.63 2.55; H6 0.23 -1.66 2.56; H7 0.49 -0.08 1.84; C8 -1.60 -0.68 2.00; C9 -2.39 0.68 2.07; H10 -1.70 1.50 2.31; H11 -2.94 1.91 1.08; C12 -3.49 0.48 3.11; H13 -4.36 1.14 2.98; H14 -3.06 0.68 4.11; C15 -3.84 -1.01 3.02; H16 -4.37 -1.39 3.90; H17 -4.50 -1.19 2.14; C18 -2.48 -1.69 2.80; H19 -2.00 -1.87 3.78; H20 -2.56 -2.67 2.30; Si(s) -1.82 -0.89 0.11; Ni(s) -3.37 0.81 0.12"}}, "run_times": ["a search for a fragment's poses with the learned potential PET-MAD (100 atoms): 745 s on 16 vCPUs (AMD EPYC).", "a search for a step's saddles with the learned potential PET-MAD (100 atoms): 1,544 s on 16 vCPUs (AMD EPYC).", "rev-vdW-DF2 search for a saddle and its ends in our DFT code, with the learned potential PET-MAD choosing the steps, 2 runs (100 atoms): 308 to 1,625 s each on 16 vCPUs (AMD EPYC, Intel Xeon).", "rev-vdW-DF2 relaxation of a slab in our DFT code (80 atoms): 40 s on 16 vCPUs (Intel Xeon).", "rev-vdW-DF2 single point on a slab in our DFT code, with a search for lower electronic states, 3 runs (80 to 100 atoms): 38 to 791 s each on 16 vCPUs (Intel Xeon).", "r²SCAN+rVV10 single point on a slab in our DFT code, with a search for lower electronic states, 2 runs (80 to 100 atoms): 477 to 758 s each on 16 vCPUs (Intel Xeon).", "optB88-vdW single point on a slab in our DFT code, with a search for lower electronic states, 2 runs (80 to 100 atoms): 35 to 87 s each on 16 vCPUs (AMD EPYC, Intel Xeon).", "RPBE single point on a slab in our DFT code, with a search for lower electronic states, 2 runs (80 to 100 atoms): 28 to 143 s each on 16 vCPUs (AMD EPYC, Intel Xeon).", "searches for saddles and their ends with a learned potential, and not DFT (100 atoms): 20 s on one shared H100.", "rev-vdW-DF2 force constants of an adsorbate by finite differences in our DFT code, 4 runs (100 atoms): 559 to 1,686 s each on 16 vCPUs (Intel Xeon)."]}